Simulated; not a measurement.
{"film": "amorphous In–Zn oxide (In:Zn = 1:1)", "defect": "one added H", "method": "Plane-wave PAW DFT in VASP 6.6.1, with the potentials In_d, Ga_d_GW, Zn, O and H, at 450 eV, in a periodic amorphous cell of about 72 metal atoms, made self-consistent at the one k-point (¼, ¼, ¼). Each run begins with a rough one in PBEsol, which in a charged cell gives a BRMIX warning, as it starts from neutral atoms. Every run is a single point at a structure that r²SCAN relaxed in our DFT code, in a cell that a learned potential had quenched. A defect's structure is a minimum from a search about one site. It needn't be the lowest there, nor its charge the stable one. The cell has one defect for about 100 O, and a uniform background cancels any charge. Its O are matched to the perfect film's by the least movement, which also names any vacant site, and a distance from the defect is from the nearest of that site and its H. The O K edge is the absorption of X-rays by one O's 1s electron, in the dipole approximation, as the mean of three polarisations. The cell is made self-consistent, without spin, with a whole 1s electron or half of one taken from that O and from the cell, in the meta-GGA r²SCAN or LAK. With that density held, the empty levels are found at four special k-points. A line's energy is its level, plus the cost in total energy of the whole hole in the same functional, plus one constant for each method, which puts crystalline ZnO's highest peak at 537.6 eV, the median of seven published spectra, which span 1.1 eV. Lines are Gaussians, 1 eV wide at half height, and there are no vibrations or excitations of a second electron. Everything is for 528 to 548 eV. The edge is where the cross-section first reaches 0.25 Mb, the mean energy is weighted by it, and a peak is a maximum that stands out by 3% of the highest. An initial-state shift is the depth of r²SCAN's 1s level with no hole, less the mean in the perfect cell. For that, the levels of the half of the atoms that lie furthest from the defect are aligned with the perfect cell's. The O is the hydroxyl's, or at a vacancy the one within 4 Å whose level the vacancy changes most, up or down. It's compared with the O at the same site of the perfect film. A film's spectrum would be the mean over all its O. The initial-state shifts aren't corrected for the charged defect's periodic images or background. In, Ga and Zn count as bonded to O within 2.65, 2.35 and 2.5 Å, and to H within 2.45, 2.2 and 2.25, and H to O within 1.3.", "film's_making": "The film is modelled by 7 cubic, periodic and stoichiometric cells of 162 atoms, with no surface and no hydrogen of their own. A learned potential cooled each from a melt, at 10 K/ps from 1,900 to 700 K, at no pressure. 5 more of this film's cells were dropped for beginning to crystallise. r²SCAN relaxed the cells to zero pressure, though a cube keeps a shear stress of about 1 GPa, and aged them: it put a vacancy (neutral, and +2) or a proton at each O, or a hydride beside each metal atom, relaxed, undid that and relaxed again, and kept any form that was over 0.04 eV lower with no O–O or metal–metal bond. A wider search can still find lower ones. A sputtered or ALD film isn't made so, and its structure may differ.", "known_errors": "At three sites in r²SCAN with a whole hole, a 3×3×3 mesh in place of the four k-points changed the cross-section by 1% on average, and moved the edge and peaks by at most 0.1 eV, though a faint peak can come or go. No larger cell was tried, and no second code has repeated a spectrum.", "lab_check": "Six measured peaks of crystalline β-Ga₂O₃, In₂O₃ and Mg(OH)₂ were compared with our nearest ones. On the scale that we had fixed beforehand, from the highest peaks of ZnO and MgO, r²SCAN's with a whole hole were 1.0 eV off on average, or 30% of the peaks' spacing, which misses our bar of 15%. That matched different peaks of MgO, so after seeing the spectra we set the scale here on ZnO alone. On it the miss is 0.5 eV (15%) with a whole hole in either functional, which is no fresh test. Half a hole does as well on the oxides, but gives no separate first peak in the hydroxide. The heights weren't checked, and we found no measured spectrum of a film like these or of a defect.", "series": "O K edges: added H atoms in amorphous In–Zn oxide (In:Zn = 1:1)", "cell": {"name": "cell 4, site 139", "atoms_with_no_defect": "In36 Zn36 O90", "side_Å": 12.76, "film's_density_g/cm³": 6.32}, "charge": "+1", "hydrogen_is": "a hydroxyl", "atoms_within_4_Å_of_the_defect_or_described_below,_by_their_numbers_in_this_cell,_xyz_in_Å": "H 162: 0.00 0.00 0.00; O 85: 0.40 0.93 0.05; O 108: -0.51 -1.48 -0.11; Zn 55: 0.14 -1.69 1.66; Zn 70: 0.85 1.38 -1.98; In 4: -1.39 2.20 0.00; O 92: -2.29 0.72 -1.17; In 25: 2.48 1.10 0.74; In 17: 0.20 -1.90 -2.29; In 8: -2.71 -1.23 -0.73; O 113: -0.06 0.06 -3.08; O 116: -1.49 2.06 2.18; O 121: -0.53 -0.89 3.24; O 155: 2.60 1.73 -1.39; O 139: 2.27 0.05 2.57; O 146: -0.61 2.65 -2.17; O 77: -3.30 -0.49 1.21; O 141: 1.82 -2.74 1.67; O 90: 2.41 -1.82 -2.13; In 15: 2.73 -2.56 -0.19; O 79: 3.75 -0.63 -0.01; O 126: -1.72 -2.73 -2.08; O 93: 0.80 -3.69 -0.91; In 6: -2.43 0.19 3.05; In 18: -1.17 -3.74 -0.18; In 14: -2.02 1.38 -3.07; O 97: 1.83 3.11 1.64; Zn 39: 0.26 2.69 2.90", "O": "atom 85", "is": "a hydroxyl's O", "neighbours_(and_how_many_O_each_metal_has)": "Zn at 2.13 Å (4 O), In at 2.19 Å (6 O), In at 2.20 Å (6 O); H at 1.010 Å", "from_the_defect_Å": 1.01, "in_the_perfect_film": "Zn at 2.07 Å (5 O), Zn at 2.09 Å (4 O), In at 2.12 Å (6 O), In at 2.18 Å (6 O)", "moved_from_there_Å": 0.22, "initial-state_shift_in_r²SCAN_eV": 0.73, "of_which_the_change_from_the_perfect_film_eV": 0.81, "absorption_in_the_perfect_film": {"cross-section_in_Mb_at_every_0.5_eV_from_528_eV": {"r²SCAN, whole hole": "0.00 0.00 0.00 0.00 0.01 0.03 0.09 0.22 0.41 0.58 0.78 0.96 0.97 0.96 0.99 0.90 0.78 0.68 0.60 0.56 0.57 0.59 0.61 0.58 0.51 0.47 0.46 0.49 0.53 0.49 0.46 0.41 0.34 0.30 0.28 0.28 0.29 0.29 0.30 0.31 0.33", "r²SCAN, half a hole": "0.00 0.00 0.00 0.01 0.03 0.08 0.16 0.28 0.39 0.54 0.77 0.94 0.99 1.06 1.06 1.02 0.98 0.90 0.78 0.71 0.73 0.78 0.77 0.68 0.61 0.58 0.60 0.65 0.64 0.60 0.56 0.49 0.42 0.37 0.34 0.34 0.34 0.33 0.33 0.35 0.39", "LAK, whole hole": "0.00 0.00 0.00 0.00 0.01 0.04 0.10 0.23 0.41 0.58 0.79 0.98 0.96 0.93 0.96 0.88 0.76 0.65 0.57 0.53 0.54 0.56 0.58 0.55 0.49 0.45 0.45 0.48 0.52 0.49 0.46 0.41 0.34 0.29 0.28 0.27 0.28 0.29 0.29 0.30 0.32"}, "peaks_in_eV_(and_Mb)": {"r²SCAN, whole hole": "533.7 (0.99), 534.9 (0.99), 539.0 (0.61), 542.0 (0.53)", "r²SCAN, half a hole": "534.7 (1.08), 538.7 (0.79), 541.6 (0.65)", "LAK, whole hole": "533.7 (0.99), 534.9 (0.96), 539.0 (0.58), 542.0 (0.52)"}, "edge_eV": {"r²SCAN, whole hole": 531.59, "r²SCAN, half a hole": 531.39, "LAK, whole hole": 531.57}, "mean_energy_eV": {"r²SCAN, whole hole": 538.22, "r²SCAN, half a hole": 538.38, "LAK, whole hole": 538.19}}, "absorption_with_the_defect": {"cross-section_in_Mb_at_every_0.5_eV_from_528_eV": {"r²SCAN, whole hole": "0.00 0.00 0.00 0.00 0.00 0.00 0.00 0.01 0.03 0.09 0.22 0.39 0.54 0.67 0.71 0.61 0.65 0.82 0.86 0.80 0.81 0.89 1.04 1.16 1.19 1.22 1.08 0.84 0.68 0.53 0.44 0.40 0.36 0.32 0.29 0.27 0.27 0.28 0.29 0.29 0.30", "r²SCAN, half a hole": "0.00 0.00 0.00 0.00 0.00 0.00 0.01 0.03 0.07 0.14 0.25 0.36 0.51 0.66 0.65 0.59 0.68 0.75 0.77 0.79 0.77 0.74 0.77 0.85 0.94 1.05 1.26 1.48 1.40 1.13 0.88 0.66 0.51 0.42 0.38 0.36 0.36 0.35 0.34 0.34 0.35", "LAK, whole hole": "0.00 0.00 0.00 0.00 0.00 0.00 0.00 0.01 0.03 0.08 0.19 0.36 0.51 0.66 0.73 0.63 0.62 0.80 0.87 0.82 0.80 0.88 1.04 1.16 1.15 1.15 1.05 0.82 0.67 0.55 0.45 0.41 0.38 0.33 0.29 0.27 0.27 0.28 0.28 0.29 0.30"}, "peaks_in_eV_(and_Mb)": {"r²SCAN, whole hole": "534.8 (0.71), 536.8 (0.87), 540.4 (1.22)", "r²SCAN, half a hole": "534.7 (0.68), 537.6 (0.79), 541.6 (1.49)", "LAK, whole hole": "534.9 (0.73), 536.9 (0.87), 539.6 (1.17)"}, "edge_eV": {"r²SCAN, whole hole": 533.09, "r²SCAN, half a hole": 533.01, "LAK, whole hole": 533.19}, "mean_energy_eV": {"r²SCAN, whole hole": 539.49, "r²SCAN, half a hole": 540.05, "LAK, whole hole": 539.53}}, "change_from_the_perfect_film_eV": {"edge": {"r²SCAN, whole hole": 1.5, "r²SCAN, half a hole": 1.61, "LAK, whole hole": 1.62}, "mean energy": {"r²SCAN, whole hole": 1.28, "r²SCAN, half a hole": 1.67, "LAK, whole hole": 1.34}}, "run_times": ["r²SCAN ground state, with core levels and field gradients, in VASP, 2 runs (162 to 163 atoms): 439 to 1,106 s each on 16 vCPUs (Intel Xeon).", "r²SCAN single point with a core hole, and its absorption at that density, in VASP, 2 runs (162 to 163 atoms): 1,479 to 2,242 s each on 16 vCPUs (AMD EPYC, Intel Xeon).", "r²SCAN single point with half a core hole, and its absorption at that density, in VASP, 2 runs (162 to 163 atoms): 1,673 to 2,475 s each on 16 vCPUs (AMD EPYC, Intel Xeon).", "LAK single point with a core hole, and its absorption at that density, in VASP, 2 runs (162 to 163 atoms): 2,744 to 2,757 s each on 16 vCPUs (AMD EPYC).", "LAK ground state, with core levels and field gradients, in VASP, 2 runs (162 to 163 atoms): 796 to 811 s each on 16 vCPUs (AMD EPYC, Intel Xeon)."]}